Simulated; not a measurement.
{"reaction": "SiH2I2 + H2O → SiHI2(OH) + H2", "what": "Exchange of H in diiodosilane with H2O, in the gas", "ligands": {"OH": "hydroxo"}, "about": "Each species is calculated as one uncharged molecule in vacuum, in its lowest form found, whatever its form in a real solid, liquid or vapour. Molecules are chosen to fill series, and some have never been made.", "series": ["Exchange of H in SiH2Z2 with H2O, in the gas", "Exchange of H in SiH2I2 with a co-reactant, in the gas"], "method": {"program": "The DFT code, in Gaussian basis sets, with all electrons and scalar relativity (X2C).", "structures": "Shapes, conformers and spins were searched with the learned potential OrbMol-v2. The lowest few of each spin were then relaxed in PBE0-D3(BJ), which also gave the harmonic vibrations. That used x2c-TZVPPall on C and H, and the energies' basis on other atoms.", "energies": "Single points on those structures, each with a search for lower electronic states, in x2c-TZVPPall (quadruple zeta from K on) with added diffuse functions, and with no counterpoise correction. Open shells are unrestricted, and so is a singlet where that lowers it. Each species has the spin that is lowest in ωB97M-V, which is the main method. ωB97M(2) is a double hybrid.", "CCSD(T)": "On restricted Hartree–Fock orbitals, in x2c-TZVPPall, plus MP2's change on going to x2c-QZVPPall with added diffuse functions. Hf to Hg instead have cc-pwCVTZ-PP and cc-pwCVQZ-PP, with core potentials. The valence is correlated, with any shells just under it, and the rest is frozen. It isn't extrapolated to a complete basis.", "thermal_terms": "An ideal gas at 1 bar, of rigid rotors with PBE0-D3(BJ)'s unscaled harmonic vibrations. The entropy of modes under about 100 cm⁻¹ is damped by Grimme's formula. Only one conformer counts, so entropies and free energies of floppy molecules are rough. All the methods share these terms, and the spin–orbit shift.", "charges_and_bond_orders": "Intrinsic charges and spin populations come from the DFT code's own form of intrinsic atomic orbitals, and bond orders are Wiberg–Mayer indices in similar orbitals.", "spin_orbit_coupling": "Its shift is that of self-consistent two-component PBE0, in a triple-zeta basis with spin–orbit core potentials on heavy atoms. A light degenerate radical has its first-order lowering instead, and a free F, Cl or Br atom has its hydride's shift plus that lowering (an atom's from the DFT code's built-in PBE atom)."}, "check_against_measurements": "On 30 measured exchange enthalpies (nearly all the mean, per ligand, of replacing all of a centre's halides, methyls or hydrides with HF or water), ωB97M-V is off by a mean of 5 kJ/mol (11%), and passes the marks that were set beforehand. Its changes between like molecules are 19% off, and 58 of the 58 clear ones have the right sign. The other methods' mean errors are PBE0-D3(BJ) 15% on 32, r²SCAN-D4 10% on 32, ωB97M(2) 9.7%, CCSD(T) 7.6%. Cases that the two ωB97M functionals were probably fitted to don't count for those.", "check_of_the_search": "Of 139 random reactions that were searched again, with 2.5 times the effort and other random starts, 0 of 263 species and 2 of 32 saddles came out over 4 kJ/mol lower. The largest fall in a barrier was 41 kJ/mol (13%). The reaction enthalpies moved by a mean of 0.1 kJ/mol (0.04%). That leaves out 1 whose repeat hadn't ended.", "products_less_reactants": {"enthalpy_at_298_K_kJ_per_mol": {"ωB97M-V": -89.0, "PBE0-D3(BJ)": -81.4, "r²SCAN-D4": -94.8, "ωB97M(2)": -88.4, "CCSD(T)": -88.8}, "agreement": "The 5 values agree on its sign. They span 13 kJ/mol, or 15% of ωB97M-V's.", "its_parts_kJ_per_mol": {"ωB97M-V electronic energy": -77.9, "spin–orbit shift": 0.1, "PBE0-D3(BJ) zero-point energy": -13.6, "heating to 298 K": 2.5}, "PBE0-D3(BJ)_entropy_at_298_K_J_per_mol_K": -24, "ωB97M-V_Gibbs_energy_at_1_bar_kJ_per_mol": {"298 K": -82, "500 K": -78, "700 K": -75}, "D3(BJ)_dispersion's_part_of_PBE0's_value_kJ_per_mol": -3.0}, "barrier": {"path": "One step, in the reactant's spin, in which one molecule of the co-reactant binds to the centre, and passes a hydrogen to the leaving ligand's donor atom. No other mechanism was searched, and one may be faster. Any complex of the two reactants isn't calculated here. Where a Lewis acid meets a base such as NH3 or H2O, the barrier from their complex can be higher by 100 kJ/mol or more.", "search": "It's the lowest found in 16 tries with the learned potential OrbMol-v2, refined in PBE0-D3(BJ). It was followed downhill to both sides in PBE0-D3(BJ) too.", "check_against_measurements": "This kind of step is unchecked, as the check had no such case. A check on 9 measured activation energies (of β-hydride elimination from alkyls of B, Al and Ga, and of the decay of SiH4, Si2H6 and GeH4) missed its marks, as only 5 gave a saddle in PBE0. With ωB97M-V added for such saddles, 9 of the same cases give one, and ωB97M-V is off by a mean of 10 kJ/mol (6.3%), and most on Si2H6, whose saddle lies under its products. Its changes between like molecules are 83% off, and too few are clear for a verdict.", "from_the_separate_reactants_to_the_saddle_without_tunnelling": {"enthalpy_at_298_K_kJ_per_mol": {"ωB97M-V": 134.5, "PBE0-D3(BJ)": 125.0, "r²SCAN-D4": 119.1, "ωB97M(2)": 141.1, "CCSD(T)": 143.8}, "agreement": "The 5 values agree on its sign. They span 25 kJ/mol, or 18% of ωB97M-V's.", "its_parts_kJ_per_mol": {"ωB97M-V electronic energy": 142.4, "spin–orbit shift": -0.4, "PBE0-D3(BJ) zero-point energy": -2.3, "heating to 298 K": -5.2}, "PBE0-D3(BJ)_entropy_at_298_K_J_per_mol_K": -143, "ωB97M-V_Gibbs_energy_at_1_bar_kJ_per_mol": {"298 K": 177, "500 K": 207, "700 K": 236}, "D3(BJ)_dispersion's_part_of_PBE0's_value_kJ_per_mol": -8.2}, "saddle_in_PBE0-D3(BJ)": {"imaginary_wavenumber_cm⁻¹": 1380, "breaking": [{"bond": "O–H", "length_Å": 1.139, "order": 0.46}, {"bond": "Si–H", "length_Å": 1.699, "order": 0.46}], "forming": [{"bond": "H–H", "length_Å": 1.135, "order": 0.27}, {"bond": "Si–O", "length_Å": 1.803, "order": 0.51}], "moving_hydrogen's_intrinsic_charge_e": 0.34, "centre's_intrinsic_charge_e": 0.74, "atoms_Å": "Si 0.000 0.000 0.000; H 0.868 -1.187 -0.062; H 1.275 0.980 0.548; I -1.132 0.479 2.121; I -1.966 -0.892 -1.340; O 0.307 1.256 -1.257; H 0.973 1.553 -0.383; H -0.433 1.758 -1.623"}}, "rates": {"method": "Transition-state theory for this one path, with no tunnelling or recrossing, for a free precursor molecule in 100 Pa of the co-reactant. It's capped where the step or its reverse would outrun the collisions of hard spheres 5 Å across. Where the two bind by over about 90 kJ/mol, most of the precursor can be held as their complex, and reacts more slowly than this. It's the forward rate alone, in the high-pressure limit, so a small molecule at a reactor's pressure can be far slower, and a surface far faster. The rates aren't checked against measurements, and an error of 10 kJ/mol changes one 8-fold at 300 °C. The methods share their entropies, whose error can be tenfold too, and isn't in the spread.", "200 °C": {"log10_of_the_rate_per_s": {"ωB97M-V": -12.4, "PBE0-D3(BJ)": -11.3, "r²SCAN-D4": -10.7, "ωB97M(2)": -13.1, "CCSD(T)": -13.4}, "spread_across_methods_in_powers_of_ten": 2.7, "in_ωB97M-V": {"set_by": "the saddle", "ΔH_kJ_per_mol": 134, "log10_of_the_prefactor_of_exp(−ΔH/RT)_per_s": 2.4}}, "300 °C": {"log10_of_the_rate_per_s": {"ωB97M-V": -9.7, "PBE0-D3(BJ)": -8.9, "r²SCAN-D4": -8.3, "ωB97M(2)": -10.3, "CCSD(T)": -10.6}, "spread_across_methods_in_powers_of_ten": 2.3, "in_ωB97M-V": {"set_by": "the saddle", "ΔH_kJ_per_mol": 135, "log10_of_the_prefactor_of_exp(−ΔH/RT)_per_s": 2.5}}, "400 °C": {"log10_of_the_rate_per_s": {"ωB97M-V": -7.8, "PBE0-D3(BJ)": -7.1, "r²SCAN-D4": -6.7, "ωB97M(2)": -8.4, "CCSD(T)": -8.6}, "spread_across_methods_in_powers_of_ten": 1.9, "in_ωB97M-V": {"set_by": "the saddle", "ΔH_kJ_per_mol": 135, "log10_of_the_prefactor_of_exp(−ΔH/RT)_per_s": 2.7}}}, "species": [{"species": "SiH2I2", "name": "diiodosilane", "formula": "H2I2Si", "spin": "singlet", "starts_relaxed": {"by the learned potential": 16, "by DFT, until clearly higher": 3}, "in_PBE0-D3(BJ)": {"bonds_to_the_centre": [{"ligand": "H", "count": 2, "distances_Å": {"Si–H": 1.477}, "bond_order": 0.91, "relaxed_force_constant_N_per_m": 291, "ligand's_intrinsic_charge_e": -0.1}, {"ligand": "I", "count": 2, "distances_Å": {"Si–I": 2.431}, "bond_order": 1.0, "relaxed_force_constant_N_per_m": 188, "ligand's_intrinsic_charge_e": -0.15}], "angles_degrees": {"H–Si–H": [112], "H–Si–I": [108], "I–Si–I": [112]}, "centre's_charge_e": {"intrinsic": 0.5, "Bader": 2.46}, "dipole_moment_D": 0.81, "highest_filled_level_eV": -7.76, "orbital_gap_eV": 6.26, "zero_point_energy_kJ_per_mol": 49.0, "entropy_at_298_K_J_per_mol_K": 326, "strongest_harmonic_infrared_bands_[cm⁻¹,km/mol]": [[402, 82], [789, 325], [922, 105], [2246, 54], [2265, 41]], "atoms_Å": "Si 0.000 0.000 0.000; H 1.064 -0.823 -0.610; H 0.408 1.413 0.136; I -0.463 -0.875 2.220; I -1.961 -0.096 -1.434"}}, {"species": "H2O", "name": "water", "formula": "H2O", "smiles": "O", "spin": "singlet"}, {"species": "SiHI2(OH)", "name": "hydroxydiiodosilane", "formula": "H2I2OSi", "spin": "singlet", "starts_relaxed": {"by the learned potential": 24, "by DFT, until clearly higher": 3}, "in_PBE0-D3(BJ)": {"bonds_to_the_centre": [{"ligand": "H", "count": 1, "distances_Å": {"Si–H": 1.47}, "bond_order": 0.89, "relaxed_force_constant_N_per_m": 300, "ligand's_intrinsic_charge_e": -0.11}, {"ligand": "I", "count": 2, "distances_Å": {"Si–I": 2.436}, "bond_order": 0.96, "relaxed_force_constant_N_per_m": 182, "ligand's_intrinsic_charge_e": -0.18}, {"ligand": "OH", "count": 1, "distances_Å": {"Si–O": 1.628}, "bond_order": 0.81, "relaxed_force_constant_N_per_m": 492, "ligand's_intrinsic_charge_e": -0.42}], "angles_degrees": {"H–Si–I": [109], "H–Si–O": [107], "I–Si–I": [109], "I–Si–O": [111]}, "centre's_charge_e": {"intrinsic": 0.89, "Bader": 2.65}, "dipole_moment_D": 0.88, "highest_filled_level_eV": -7.64, "orbital_gap_eV": 6.36, "zero_point_energy_kJ_per_mol": 65.7, "entropy_at_298_K_J_per_mol_K": 360, "strongest_harmonic_infrared_bands_[cm⁻¹,km/mol]": [[266, 68], [413, 186], [744, 194], [857, 350], [3920, 119]], "atoms_Å": "Si 0.000 0.000 0.000; H 0.120 -0.842 -1.200; I 0.011 2.346 -0.657; I -2.100 -0.496 1.130; O 1.276 -0.354 0.947; H 1.367 0.104 1.783"}}, {"species": "H2", "name": "hydrogen", "formula": "H2", "smiles": "[H][H]", "spin": "singlet"}], "run_times": ["search over shapes, conformers and spins, with the learned potential OrbMol-v2, 4 runs (2 to 6 atoms): 10 to 26 s each on 4 vCPUs (AMD EPYC, Intel Xeon).", "PBE0-D3(BJ) relaxations and vibrations, in the DFT code, 4 runs (2 to 6 atoms): 3 to 249 s each on 4 vCPUs (AMD EPYC).", "single points in four functionals, with PBE0's charges and bond orders, in the DFT code, 5 runs (2 to 8 atoms): 10 to 92 s each on 4 vCPUs (AMD EPYC).", "PBE0 single points without and with spin–orbit coupling, in the DFT code, 5 runs (2 to 8 atoms): 3 to 6 s each on 4 vCPUs (AMD EPYC).", "CCSD(T) in a triple-zeta basis, and MP2 in a quadruple-zeta one, in the DFT code (5 atoms): 12 s on 8 vCPUs (AMD EPYC).", "CCSD(T) in a triple-zeta basis, and MP2 in a quadruple-zeta one, in the DFT code, 2 runs (2 to 3 atoms): 3 s each on 4 vCPUs (AMD EPYC).", "CCSD(T) in a triple-zeta basis, and MP2 in a quadruple-zeta one, in the DFT code, 2 runs (6 to 8 atoms): 20 to 21 s each on 16 vCPUs (AMD EPYC).", "search for the saddle point, with the learned potential OrbMol-v2 (8 atoms): 76 s on 4 vCPUs (AMD EPYC).", "PBE0-D3(BJ) saddle search and vibrations, in the DFT code (8 atoms): 337 s on 4 vCPUs (AMD EPYC)."]}